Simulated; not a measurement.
{"formula": "Sr4CoO6", "space_group": "R-3c", "property": "surface energy and band edges", "of": {"face": "(1 0 -1 1)", "terminations": ["Sr, with 2 O at 0.38 Å beneath it as cut", "O, with 2 Sr at 0.15 Å, O at 0.31 Å, Sr at 1.04 Å and O at 1.38 Å beneath it as cut"]}, "method": {"name": "r²SCAN+U (U = 2.3 eV on Co) on a slab", "program": "dft"}, "notes": ["The cut breaks 26.0 Sr–O (2.43 to 2.69 Å) and 2.2 Co–O (1.95 Å) bonds per nm², for the two new faces together.", "The slab's two sides differ, so its energy and stress are their means, and any pair of numbers is in the order of the terminations.", "In the slab, the orbitals that have a U started from the crystal's own filling. The free atoms were slightly shaken. The outer ions' other fillings weren't searched, and one may lie lower.", "The slab is bare and stoichiometric. A learned potential (PET-OMat) chose its cut and starting positions, from which r²SCAN+U relaxed it, with its middle held.", "The remaining notes are on the crystal's structure and ground state.", "In our tests on oxides, the gap in r²SCAN with a U missed measured ones by 0.5 eV on average, and was about as often too wide as too narrow.", "r²SCAN+U can choose the wrong magnetic order, or give one to a crystal that really has none."], "caution": "Some of these results are doubtful; see the notes after them.", "structure": {"cell": {"a": 9.593, "c": 11.82}, "sites": [["Sr", "6a", 0, 0, 0.25], ["Sr", "18e", 0.3703, 0, 0.25], ["Co", "6b", 0, 0, 0], ["O", "36f", 0.0244, 0.1777, 0.4048]], "relaxed_in": "r²SCAN+U (U = 2.3 eV on Co)", "starting_structure": "a guess, made by putting other elements into another crystal's structure, and relaxing or resizing it with learned potentials", "slab": {"atoms": 44, "thickness_A": 13.6, "surface_cell": {"a": 6.79, "b": 6.8, "gamma": 89.7}}}, "values": {"mean_surface_energy_J_per_m2": null, "ionisation_energy_eV": null, "electron_affinity_eV": null}, "ground_state": {"method": "r²SCAN+U", "program": "dft", "energy_above_hull_meV_per_atom": 20, "magnetic_order": "ferromagnetic", "kind_of_order_is_decided_in_this_method": false}, "notes_on_the_results": {"notes": ["Those differ slightly, which adds to the error of any difference between the runs, and can by itself fail a check.", "The slab, or the cell that it's set against, may not have kept the crystal's state of spins and orbitals. So its figures are unreliable, and none is given as a value.", "The remaining notes are on the crystal's structure and ground state.", "The magnetic order is undecided, since the lowest states are too close to rank with confidence.", "The gap depends on the order: in r²SCAN+U and on the same k-points, another state, with opposed spins and no net moment, has a gap that is 0.12 eV wider."], "on_the_method": {"known_error": "None applies, since it gives no value."}}, "run_times": {"this_property": ["The learned potential PET-OMat, first guess at the structure, which DFT may not use (22 atoms): 10 s on 4 vCPUs (Intel Xeon).", "The learned potential PET-OMat, screening and relaxations of candidate slabs, 5 runs: from 49 s (at most 96 atoms, 1 face) to 7.2 min (at most 96 atoms, 10 faces) on 16 vCPUs (AMD EPYC), summing to 16 min.", "r²SCAN+U relaxation in a fixed cell, 11 runs (spin-polarised): from 53 s (22 atoms, 45 k-points, 5 steps) to 32 min (110 atoms, 12 k-points, cell with vacuum, 17 steps) on 16 vCPUs (Intel Xeon), summing to 83 min.", "r²SCAN+U single point, 18 runs (spin-polarised): from 13 s (22 atoms, 45 k-points) to 24 min (110 atoms, 9 k-points, cell with vacuum) on 16 vCPUs, summing to 82 min.", "r²SCAN+U single point (22 atoms, 36 k-points, spin-polarised): 51 s on 4 vCPUs (Intel Xeon).", "r²SCAN+U single point with band energies, 2 runs (110 atoms, bands at 17 k-points, spin-polarised, cell with vacuum): 12 min (15 k-points) and 15 min (9 k-points) on 16 vCPUs (Intel Xeon).", "r²SCAN+U single point with band energies (22 atoms, 3×3×3 k-mesh, bands at 1 k-point, spin-polarised): 29 s on 4 vCPUs (Intel Xeon).", "HSE06 single point with band energies (22 atoms, 3×3×3 k-mesh, bands at 2 k-points, spin-polarised): 89 s on 16 vCPUs (Intel Xeon).", "HSE06 single point, unfinished, 2 runs (66 atoms, spin-polarised, cell with vacuum): 10 h (6 k-points) and 20 h (4 k-points) on 16 vCPUs (Intel Xeon).", "r²SCAN+U relaxation in a fixed cell, with its SCF unconverged (66 atoms, 6 k-points, spin-polarised, cell with vacuum): 15 min on 16 vCPUs (Intel Xeon).", "r²SCAN+U relaxation in a fixed cell (66 atoms, 6 k-points, spin-polarised, cell with vacuum, 17 steps): 4.1 h on 32 vCPUs (Intel Xeon).", "r²SCAN+U single point, unfinished (110 atoms, 48 k-points, spin-polarised, cell with vacuum): 67 min on 32 vCPUs (Intel Xeon).", "HSE06 single point, with its SCF unconverged (66 atoms, 6 k-points, spin-polarised, cell with vacuum): 17 min on 16 vCPUs (Intel Xeon).", "Together these used 712 vCPU-hours.", "These runs were for 6 cuts of its faces together."]}}